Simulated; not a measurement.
{"formula": "BiNbO4", "space_group": "Pnna", "property": "relaxed structure and ground state", "method": {"name": "r²SCAN+D4", "program": "dft", "in_general": "The crystal is relaxed with density functional theory in a plane-wave PAW code, using r²SCAN+D4, with spin. That is r²SCAN, a meta-GGA functional, with the D4 correction for dispersion forces. DFT starts from a learned potential's guess (PET-MAD or PET-OMat) where that lies near the starting structure, and from the starting structure too where the guess goes far. A few collinear magnetic orders are tried wherever a moment survives, and the relaxation keeps the starting symmetry unless such an order lowers it. All this is at 0 K, for perfectly ordered crystals, without zero-point energy, spin–orbit coupling or a Hubbard U. D4 adds an attraction between pairs of atoms, whose strength goes by their elements, their numbers of neighbours and their estimated charges, and a term for triples. For many elements the pairs' strength can change abruptly with the number of neighbours, which put steps of up to 40 meV per atom in the energies of their measured crystals as we scaled the cells. Such steps turned up with Be, Na, Mg, K, Ca, Cr, Mn, Fe, Co, Ni, Rb, Sr, Tc, Ru, Pd, In, Sn, Cs, Ba, Eu, Re, Os, Tl and Pb, though seldom with some of them. Smaller ones, of up to about 7 meV per atom, also turned up with some of the other elements, most often Mo and W.", "caveats": ["Spin–orbit coupling, which is left out, may narrow this gap. In our tests on 266 insulators with bismuth, pooled over methods from PBE and r²SCAN to hybrids and G₀W₀, it took 0.45 eV off the gap in the median, and up to 1.7."]}, "structure": {"cell": {"a": 5.688, "b": 11.685, "c": 4.998}, "sites": [["Bi", "4c", 0.25, 0, 0.2209], ["Nb", "4d", 0.6525, 0.25, 0.25], ["O", "8e", 0.083, 0.0986, 0.915], ["O", "8e", 0.1404, 0.6934, 0.0041]], "relaxed_in": "r²SCAN+D4", "starting_structure": "a measured one from the Crystallography Open Database", "before_relaxation": {"space_group": "Pnna", "cell": {"a": 5.683, "b": 11.717, "c": 4.985}, "sites": [["Bi", "4c", 0.25, 0, 0.2186], ["Nb", "4d", 0.6502, 0.25, 0.25], ["O", "8e", 0.083, 0.097, 0.907], ["O", "8e", 0.145, 0.686, 0.005]]}}, "values": {"volume_Å3_per_atom": 13.84, "density_g_per_cm3": 7.32, "formation_energy_eV_per_atom": -2.353, "band_gap_eV": 3.47, "least_direct_gap_eV": 3.55, "magnetic_order": "none"}, "measured": ["Measured at an unlisted temperature: a = 5.683 Å, b = 11.717 Å and c = 4.985 Å (Lee et al., Journal of Solid State Chemistry 174, 310, 2003; COD 1532718). The relaxed volume is 0.1% larger. In the measured cell, the relaxed fractional coordinates put every atom within 0.10 Å of its measured place."], "notes_on_the_results": {"notes": ["Relaxed BiNbO₄: space group Pnna, 24 atoms in the primitive cell, 13.84 Å³ per atom, 7.32 g/cm³", "Neighbours: Bi has 6 O (2 at 2.14, 2 at 2.32 and 2 at 2.72 Å). Nb has 6 O (2 at 1.85, 2 at 1.99 and 2 at 2.17 Å) [NbO₆ octahedron, uneven bonds, angles 79 to 101°]. O1 has 1 Nb at 1.99 Å and 2 Bi at 2.14 and 2.32 Å. O2 has 2 Nb at 1.85 and 2.17 Å (140° apart) and 1 Bi at 2.72 Å. The shortest Bi–Bi distance is 3.60 Å, Bi–Nb 3.71 Å and Nb–Nb 3.79 Å.", "Formation energy: −2.353 eV per atom, from rhombohedral Bi (space group R-3m), bcc Nb (space group Im-3m) and O₂ molecules.", "Magnetism: no moments survive from a start with parallel spins.", "Band gap (r²SCAN+D4): 3.47 eV, indirect, from Γ to a point near k = (0.23, 0, 0). At their nearest, the two edges' k-points lie 0.25 Å⁻¹ apart. The least direct gap is 3.55 eV, at a point near k = (0.08, 0, 0). Spin–orbit coupling, which is left out, may narrow this gap. In our tests on 266 insulators with bismuth, pooled over methods from PBE and r²SCAN to hybrids and G₀W₀, it took 0.45 eV off the gap in the median, and up to 1.7. Here k is in the reciprocal axes of the conventional cell."]}, "run_times": {"this_calculation": ["r²SCAN+D4 single point (24 atoms, 24 k-points, spin-polarised): 23 s on 4 vCPUs (Intel Xeon).", "r²SCAN+D4 single point (24 atoms, 120 k-points): 14 s on 16 vCPUs (Intel Xeon).", "r²SCAN+D4 relaxation (24 atoms, 24 k-points, 7 steps): 12 s on 16 vCPUs (Intel Xeon).", "r²SCAN+D4 single point with band energies (24 atoms, 24 k-points, bands at 71 k-points): 14 s on 16 vCPUs (AMD EPYC).", "r²SCAN+D4 single point with band energies, 2 runs (24 atoms, 24 k-points): 14 s (bands at 18 k-points) and 63 s (bands at 16 k-points) on 4 vCPUs (Intel Xeon).", "Together these used 17 vCPU-minutes."]}}